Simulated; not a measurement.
{"formula": "LiAg2ZnCl6", "space_group": "P1", "property": "Bader charges", "method": {"name": "r²SCAN, with Bader's analysis of the density", "program": "our DFT code", "known_error": "In our tests on over 100 crystals, our DFT code's and VASP's mean charges of an element differed by 0.01 e in the median, and by about 0.3 e at most, in perchlorates, where our DFT code's match a calculation with all the electrons."}, "notes": ["Sites are numbered by element in the order of the structure's list, and are given only where an element's atoms differ by 0.05 e or more.", "A Bader charge is not an oxidation state: in a salt it's usually smaller, and in an alloy it also counts how the atoms share the space.", "Our own script averages the atoms' charges, and gives any maximum of the density on a bond between two like atoms of a non-metal or metalloid to those atoms.", "Electrons between the atoms, as in an electride, count as an atom's unless the density has a maximum there."], "caution": "The crystal's structure or ground state is in some doubt; see the notes after the results.", "structure": {"cell": {"a": 6.395, "b": 6.536, "c": 6.72, "alpha": 108.8, "beta": 90.84, "gamma": 118.81}, "sites": [["Li", "1a", 0, 0, 0], ["Ag", "1a", 0.2447, 0.54, 0.8345], ["Ag", "1a", 0.7501, 0.536, 0.3249], ["Zn", "1a", 0.4447, 1.001, 0.4885], ["Cl", "1a", 0.1499, 0.0247, 0.6602], ["Cl", "1a", 0.3442, 0.0185, 0.1677], ["Cl", "1a", 0.4914, 0.7055, 0.5647], ["Cl", "1a", 0.6516, 0.682, 0.0614], ["Cl", "1a", 0.8257, 0.3705, 0.5934], ["Cl", "1a", 0.9967, 0.3794, 0.0952]], "relaxed_in": "r²SCAN", "starting_structure": "a calculated one from the Alexandria database"}, "values": {"mean_charges_e": {"Li": 0.91, "Ag": 0.76, "Zn": 1.2, "Cl": -0.61}, "charges_of_unlike_sites_e": {"Cl1": -0.68, "Cl2": -0.68, "Cl3": -0.55, "Cl4": -0.59, "Cl5": -0.54, "Cl6": -0.59}, "mean_basin_volumes_Å3": {"Li": 3.9, "Ag": 18.4, "Zn": 12.4, "Cl": 29.1}}, "ground_state": {"method": "r²SCAN", "program": "our DFT code", "energy_above_hull_meV_per_atom": 45, "magnetic_order": "none"}, "notes_on_the_results": {"notes": ["The remaining notes are on the crystal's structure and ground state.", "By the formula's charges, there are holes on its Ag or its anions, which r²SCAN may spread too far. So the real crystal may have moments or a gap, as most other salts with such holes do in our calculations."]}, "run_times": {"this_property": ["Our DFT code, r²SCAN single point with Bader charges (10 atoms, 448 k-points): 63 s on 16 vCPUs (Intel Xeon)."]}}